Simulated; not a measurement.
{"formula": "CsK2Sc(PO4)2", "space_group": "P-3m1", "property": "surface energy and band edges", "of": {"face": "(0 0 0 1)", "termination": "half a plane of Cs, with O at 0.69 Å beneath it as cut"}, "method": {"name": "r²SCAN on a slab, with HSE06 for the band edges that are marked so", "program": "dft", "known_error": "In our tests on ten faces, ionisation energies were on average 0.4 eV off in HSE06 and 0.8 in r²SCAN, and up to 1.1 and 1.7 too low (MgO), and seven faces' affinities 0.3 and 0.4 eV off on average, and up to 0.9 and 1.2; the surface energy is untested."}, "notes": ["The cut leaves half of one plane on each side, and a face that ends in a whole plane can have very different values.", "The cut breaks 22.8 Cs–O (3.23 to 3.25 Å) and 7.6 K–O (2.70 Å) bonds per nm², for the two new faces together.", "The slab is bare and stoichiometric. A learned potential (PET-OMat) chose its cut and starting positions, from which r²SCAN relaxed it, with its middle held. A reconstruction may have been missed.", "The remaining notes are on the crystal's structure and ground state.", "The gap in r²SCAN is typically 20 to 30% too narrow, by our tests."], "structure": {"cell": {"a": 5.507, "c": 7.863}, "sites": [["Cs", "1a", 0, 0, 0], ["K", "2d", "1/3", "2/3", 0.2563], ["Sc", "1b", 0, 0, 0.5], ["P", "2d", "1/3", "2/3", 0.7201], ["O", "2d", "1/3", "2/3", 0.9125], ["O", "6i", 0.1807, 0.8193, 0.6519]], "relaxed_in": "r²SCAN", "starting_structure": "a measured one from the Crystallography Open Database", "slab": {"atoms": 84, "thickness_A": 23.6, "surface_cell": {"a": 5.51, "b": 9.54, "gamma": 90.0}}}, "values": {"surface_energy_J_per_m2": 0.36, "ionisation_energy_eV": 5.36, "electron_affinity_eV": 0.6, "ionisation_energy_hse06_eV": 6.2, "electron_affinity_hse06_eV": 0.05, "tensile_surface_stress_averaged_over_directions_N_per_m": 0.2, "outer_atoms_move_out_from_slab_middle_A": {"Cs": -0.04}}, "ground_state": {"method": "r²SCAN", "program": "dft", "energy_above_hull_meV_per_atom": 0, "magnetic_order": "none"}, "run_times": {"this_property": ["The learned potential PET-OMat, first guess at the structure, which DFT may not use (14 atoms): 13 s on 4 vCPUs (AMD EPYC).", "The learned potential PET-OMat, screening and relaxations of candidate slabs, 3 runs (at most 128 atoms): from 5.4 min (1 face) to 19 min (12 faces) on 16 vCPUs (AMD EPYC), summing to 31 min.", "r²SCAN relaxation in a fixed cell, 8 runs (cell with vacuum): from 28 s (42 atoms, 9 k-points, 6 steps) to 1.9 min (140 atoms, 4 k-points, 8 steps) on 16 vCPUs (AMD EPYC), summing to 8.1 min.", "r²SCAN single point, 11 runs: from 12 s (28 atoms, 48 k-points) to 71 s (140 atoms, 6 k-points, cell with vacuum) on 16 vCPUs (AMD EPYC), summing to 5.8 min.", "r²SCAN single point, 3 runs: from 17 s (14 atoms, 72 k-points) to 25 s (28 atoms, 36 k-points) on 4 vCPUs (AMD EPYC), summing to 64 s.", "r²SCAN single point with band energies, 4 runs (cell with vacuum): from 51 s (70 atoms, 12 k-points, bands at 22 k-points) to 2.6 min (140 atoms, 6 k-points, bands at 14 k-points) on 16 vCPUs (AMD EPYC), summing to 6.8 min.", "r²SCAN single point with band energies (14 atoms, 36 k-points, bands at 1 k-point): 6 s on 4 vCPUs (AMD EPYC).", "HSE06 single point with band energies (14 atoms, 36 k-points, bands at 1 k-point): 12 s on 16 vCPUs (AMD EPYC).", "HSE06 single point, 3 runs (cell with vacuum): from 36 s (42 atoms, 6 k-points) to 2.8 min (84 atoms, 4 k-points) on 16 vCPUs (AMD EPYC), summing to 4.9 min.", "Together these used 15 vCPU-hours.", "These runs were for 4 cuts of its faces together."]}}